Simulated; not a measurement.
{"formula": "C8H10Br2MnN4O2", "space_group": "C2/c", "property": "electric field gradients and quadrupole couplings", "method": {"name": "r²SCAN+rVV10", "program": "dft", "known_error": "In our tests on 74 crystals, none a known magnet or with a U, 83 quadrupole couplings lay typically 10% from the measured ones, but small ones can be far off, and in four salts with nearly degenerate d orbitals Fe's Mössbauer splittings were mostly 1.6 to 3 times too large."}, "notes": ["The gradients are for atoms at rest. Vzz is the tensor's principal value of largest size. A coupling is the size of eQVzz/h, for the isotope's tabulated quadrupole moment Q (Stone, IAEA, INDC(NDS)-0833, 2021). A site's number counts its element's sites in the structure's order.", "The gradients are those of the magnetic state, whose order, uneven filling of the orbitals or slight distortion can give a site a gradient or an asymmetry that the structure's symmetry forbids. Where it makes a site's atoms differ, the largest is given. An NQR line leaves out the hyperfine field of that order, which would split it.", "Our tests had no ²H, and no ¹⁴N in a molecule. Where water or a CH₃, NH₃ or NH₄ group turns, a measured coupling is an average, and can be far smaller.", "The remaining notes are on the crystal's structure and ground state.", "Without a U, the gap in r²SCAN+rVV10 of a compound with moments on an open d shell can be several times too narrow.", "r²SCAN+rVV10 can choose the wrong magnetic order, or give one to a crystal that really has none."], "structure": {"cell": {"a": 17.732, "b": 8.111, "c": 10.029, "beta": 123.63}, "sites": [["Mn", "4e", 0, 0.2083, 0.25], ["C", "8f", 0.044, 0.0356, 0.0242], ["C", "8f", 0.1607, 0.209, 0.1869], ["C", "8f", 0.1618, 0.0445, 0.9936], ["C", "8f", 0.2051, 0.1594, 0.1155], ["O", "8f", 0.0779, 0.2575, 0.7104], ["N", "8f", 0.0807, 0.0167, 0.4469], ["N", "8f", 0.0805, 0.146, 0.143], ["H", "8f", 0.0742, 0.3382, 0.7781], ["H", "8f", 0.0806, 0.3246, 0.6327], ["H", "8f", 0.1892, 0.2994, 0.2826], ["H", "8f", 0.1924, -0.0006, 0.9324], ["H", "8f", 0.2286, 0.2924, 0.8453], ["Br", "8f", 0.1172, 0.4244, 0.4526]], "relaxed_in": "r²SCAN+rVV10", "starting_structure": "a measured one from the Crystallography Open Database"}, "values": {"sites": {"Mn": {"Vzz_1e21_V_per_m2": 0.88, "asymmetry": 0.41, "isotope": "55Mn", "quadrupole_coupling_size_MHz": 7.03, "highest_NQR_line_MHz": 2.04}, "C1": {"Vzz_1e21_V_per_m2": 2.56, "asymmetry": 0.58}, "C2": {"Vzz_1e21_V_per_m2": 4.15, "asymmetry": 0.66}, "C3": {"Vzz_1e21_V_per_m2": 4.03, "asymmetry": 0.66}, "C4": {"Vzz_1e21_V_per_m2": 3.3, "asymmetry": 0.18}, "O": {"Vzz_1e21_V_per_m2": -14.8, "asymmetry": 0.79, "isotope": "17O", "quadrupole_coupling_size_MHz": 9.14, "highest_NQR_line_MHz": 2.5}, "N1": {"Vzz_1e21_V_per_m2": -7.48, "asymmetry": 0.14, "isotope": "14N", "quadrupole_coupling_size_MHz": 3.7, "highest_NQR_line_MHz": 2.9}, "N2": {"Vzz_1e21_V_per_m2": -7.14, "asymmetry": 0.09, "isotope": "14N", "quadrupole_coupling_size_MHz": 3.53, "highest_NQR_line_MHz": 2.73}, "H1": {"Vzz_1e21_V_per_m2": 3.98, "asymmetry": 0.11, "isotope": "2H", "quadrupole_coupling_size_MHz": 0.275, "highest_NQR_line_MHz": 0.214}, "H2": {"Vzz_1e21_V_per_m2": 3.91, "asymmetry": 0.12, "isotope": "2H", "quadrupole_coupling_size_MHz": 0.27, "highest_NQR_line_MHz": 0.211}, "H3": {"Vzz_1e21_V_per_m2": 2.73, "asymmetry": 0.05, "isotope": "2H", "quadrupole_coupling_size_MHz": 0.189, "highest_NQR_line_MHz": 0.144}, "H4": {"Vzz_1e21_V_per_m2": 2.77, "asymmetry": 0.06, "isotope": "2H", "quadrupole_coupling_size_MHz": 0.192, "highest_NQR_line_MHz": 0.147}, "H5": {"Vzz_1e21_V_per_m2": 2.67, "asymmetry": 0.05, "isotope": "2H", "quadrupole_coupling_size_MHz": 0.185, "highest_NQR_line_MHz": 0.141}, "Br": {"Vzz_1e21_V_per_m2": 9.76, "asymmetry": 0.47, "Vzz_axis": "towards a neighbouring Mn", "isotope": "79Br", "quadrupole_coupling_size_MHz": 72.9, "highest_NQR_line_MHz": 37.7}}}, "ground_state": {"method": "r²SCAN+rVV10", "program": "dft", "energy_above_hull_meV_per_atom": 198, "magnetic_order": "antiferromagnetic"}, "notes_on_the_results": {"notes": ["By Löwdin's projections, Br's p orbital along the axis of Vzz holds 1.84 electrons, and the two across it 1.91 each on average. These counts move charge from anions to cations, so they compare only between sites with like neighbours, and to about 0.03 electron. In our tests an imbalance of under 0.2 electron followed the gradient poorly."]}, "run_times": {"this_property": ["r²SCAN+rVV10 single point with electric field gradients (54 atoms, 72 k-points, spin-polarised): 1.7 min on 16 vCPUs (AMD EPYC).", "r²SCAN+rVV10 single point (54 atoms, 72 k-points, spin-polarised): 2.0 min on 16 vCPUs (AMD EPYC).", "Together these used 58 vCPU-minutes."]}}